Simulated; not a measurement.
{"formula": "GaAl7N8", "space_group": "Cm", "property": "point defect", "of": {"defect": "interstitial N"}, "method": {"name": "r²SCAN supercell at one k-point, searched from several starting structures in PBEsol, relaxed in VASP, given its energies by single points in our DFT code, corrected for its size, and set against HSE06's band edges, with VASP's changes of energy in a larger supercell of 128 atoms", "program": "VASP 6.6.1 for the supercells' structures, with our DFT code for their energies, our DFT code for the band edges and the permittivity, and pydefect 0.10.1 for the correction", "known_error": "This sort of defect wasn't checked systematically, but donors' levels deeper than 0.1 eV were 0.4 eV from measured ones on average, and anion vacancies' 0.6 eV; formation energies were 0.5 eV off for Schottky and Frenkel pairs, nearly all in halides, and a like calculation of neutral oxygen vacancies was 0.8 eV off; those tests had no larger supercell. All those tests but the oxygen vacancies' had VASP's energies for the supercells, and not our DFT code's. The cells weren't relaxed again in our DFT code, which would usually change the energies only slightly. A capture's relaxation and emission peak are more sensitive to that."}, "notes": ["Charges from +3 to −3 were calculated, in a supercell of 64 atoms whose images lie 9.6 Å apart. There, at one mean-value k-point, away from Γ, VASP relaxed 81 defect structures with PBEsol, and then, with r²SCAN, the best at each charge that the defect held. A relaxation stops, often at its first step in the second functional, once it is predicted to gain under 4 meV more in the first or 8 meV in the second, and that gain is counted. One that runs out of steps may have up to 50 meV left. The size correction (after Kumagai and Oba) uses a static permittivity of 7.9 to 9.2 by axis.", "N₂ is taken as no richer than at 1000 K and 1 bar, and all else is at 0 K.", "The remaining notes are on the crystal's structure and ground state.", "The gap in r²SCAN is typically 20 to 30% too narrow, by our tests."], "caution": "Some of these results are doubtful; see the notes after them.", "values": {"host_band_gap_eV": 5.23, "stable_charges": null, "transition_levels": [{"charges": "+2/+1", "above_valence_band_eV": null, "below_conduction_band_eV": null}, {"charges": "+1/0", "above_valence_band_eV": null, "below_conduction_band_eV": null}, {"charges": "0/-1", "above_valence_band_eV": null, "below_conduction_band_eV": null}, {"charges": "-1/-3", "above_valence_band_eV": 5.08, "below_conduction_band_eV": 0.15}], "formation_energy_with_fermi_level_at_valence_band_top_eV": {"+2": 2.9, "+1": null, "0": null, "-1": 8.65, "-2": 14.56, "-3": 18.81}, "formation_energy_with_fermi_level_in_mid_gap_eV": null, "growth_for_these_energies": {"favours_the_defect": "most", "chemical_potentials_from_elements_at_0_K_eV": {"N": -1.03}, "in_equilibrium_with": ["N₂ gas at 1000 K and 1 bar"]}, "opposite_growth": {"chemical_potentials_from_elements_at_0_K_eV": {"N": -1.31}, "in_equilibrium_with": ["elemental Ga", "solid AlN from the Materials Project"], "adds_to_formation_energy_eV": 0.28}, "unpaired_electrons": {"+2": 1, "+1": 2, "0": null, "-1": 0, "-3": 0}}, "structure": {"cell": {"a": 10.018, "b": 6.231, "c": 7.364, "beta": 132.88}, "sites": [["Ga", "2a", 0, 0, 0], ["Al", "2a", 0.0854, 0, 0.6667], ["Al", "2a", 0.5012, 0, 0.0005], ["Al", "2a", 0.5827, 0, 0.666], ["Al", "4b", 0.2511, 0.2502, 0.5007], ["Al", "4b", 0.3348, 0.2494, 0.1681], ["N", "2a", 0.3109, 0, 0.0007], ["N", "2a", 0.3929, 0, 0.6667], ["N", "2a", 0.8053, 0, 1], ["N", "2a", 0.8928, 0, 0.6602], ["N", "4b", 0.0613, 0.2506, 0.5007], ["N", "4b", 0.1471, 0.2547, 0.1709]], "relaxed_in": "r²SCAN", "starting_structure": "an ordered model of a disordered alloy, made by putting other elements into a structure from the Materials Project or the Crystallography Open Database and relaxing it with the learned potential PET-OMat"}, "ground_state": {"method": "r²SCAN", "program": "our DFT code", "energy_above_hull_meV_per_atom": 3, "magnetic_order": "none"}, "notes_on_the_results": {"notes": ["Aligned by the mean electrostatic potential, HSE06's valence-band top lies 0.65 eV below r²SCAN's, and its conduction-band bottom 0.09 eV above r²SCAN's, whose gap is 4.49 eV with the supercell's settings. Unless it is said below, a deep level stays put while those edges move, so its depth changes by that edge's shift.", "The formation energies and levels are from single points in our DFT code with r²SCAN, at the same k-point, on the structures that VASP relaxed: the perfect cell's and the defect's at charges of +3, +2, +1, 0, −1, −2 and −3. The elements' energies are our DFT code's too, as the chemical potentials are. The structures, the spins, the orbitals that decide which states count, the changes in the larger supercell and the relaxation that follows a capture are VASP's. So are r²SCAN's own gap and band edges above.", "With r²SCAN, VASP also relaxed the states that are stable or nearly so in a larger supercell, of 128 atoms whose images lie 11.8 Å apart, and corrected them likewise. That changed their energies by +0.01 eV at +3, −0.11 eV at +2, −0.02 eV at +1, +0.05 eV at 0, +0.13 eV at −1, +0.37 eV at −2 and +0.49 eV at −3. The results include those changes, while the structures, the relaxation that follows a capture and any other state's energy are the first cell's. A still larger cell might move (−1/−3) by up to as much again, either way.", "The level (−1/−3) takes more than one electron at once (negative U), and there the charge −2 lies 0.83 eV higher.", "At a charge of −3, it has 4 Al at 1.78 to 2.05 Å and 1 Ga at 2.08 Å, and one N atom has moved 1.0 Å away from it. At a charge of −1, it has 1 N at 1.53 Å and 1 Al at 1.77 Å, and one N atom has moved 0.8 Å away from it. At a charge of 0, with one unpaired electron and 80% of the atoms' spin on two N, it has 1 N at 1.41 Å, and one N atom has moved 0.7 Å away from it. At a charge of +1, with two unpaired electrons and 82% of the atoms' spin on two N, it has 1 N at 1.27 Å. At a charge of +2, with one unpaired electron and 82% of the atoms' spin on two N, it has 1 N at 1.20 Å.", "At a charge of +3 it or the atoms near it can rearrange, but the best such structure that was found seems to miss being stable by 0.17 eV (which isn't settled) where it comes nearest: it has 1 N at 1.15 Å.", "These energies put the crystal 3 meV per atom above its competing phases of other formulas, which is within the functional's error, so it is taken as level with them, which narrows the chemical potentials' range or fixes them. From its element at 0 K, whatever else that would form, it costs 1.03 eV less.", "That near the conduction-band bottom, and at so high a charge, (−1/−3) may not lie in the gap at all, given the error of the correction for the cell's size.", "This method gives each carrier all of its band edge's move from r²SCAN to HSE06, or none of it, though a carrier may really take a part. Carriers that several atoms near the defect share, or that spread widely only in the larger supercell, are given none, which may leave the calculated state too low at a charge of +3 and +2. So the energy at a charge of +3 turns on that, and isn't settled.", "A separate search, for the crystal's doping limits, found this defect lower in the first supercell, with a formation energy at the valence-band top of 3.54 eV at a charge of +1 (for a charged state, that is VASP's energy plus the two codes' difference in this study). So which charges are stable isn't settled, nor is any level or energy that this undercuts.", "These numbers aren't settled, and are only for information. With the Fermi level at the valence-band top, the formation energy came out at 3.07 eV at a charge of +3 and 3.95 eV at +1.", "The size correction reaches 1.8 eV in the first supercell, so the energy at a charge of −3 is less sure. Each charge's spin was chosen in PBEsol, at a k-point that splits degenerate levels, so a higher one may be the true one. Only its likeliest places were calculated, so a lower one may have been missed. Only the nearest neighbours are listed, so longer bonds may be left out. HSE06 often makes so wide a gap too narrow, by a few tenths of an eV or, in the widest, by over 2 eV, so levels may lie further from one edge or both than is given, and one just inside the true gap may be missed. The edges' error also passes into the formation energies of charged states, and of those with a shallow or localised carrier.", "At some charges this defect may be lower with a carrier that traps itself beside it, since such a trap wasn't sought at every charge. So the values that this is likeliest to change aren't given, and the others are for the structures that were found."]}, "run_times": {"this_property": ["Our DFT code, r²SCAN single point, 9 runs: from 11 s (16 atoms, 63 k-points) to 24 s (65 atoms, 1 k-point, spin-polarised, charged cell) on 4 vCPUs (Intel Xeon), summing to 2.5 min.", "Our DFT code, HSE06 single point (16 atoms, 32 k-points): 27 s on 16 vCPUs (Intel Xeon).", "Our DFT code, r²SCAN single point with band energies (16 atoms, 108 k-points, bands at 4 k-points): 22 s on 4 vCPUs (Intel Xeon Platinum 8259CL).", "Our DFT code, r²SCAN DFPT Γ-point phonons, permittivity and Born charges with their ground state (16 atoms, 63 k-points, 63-point k-mesh for the density and further k-points of its own for the field's response): 81 s on 4 vCPUs (Intel Xeon 6975P-C).", "pydefect, finite-size charge corrections, 90 runs: 1 to 3 s each on 4 vCPUs (AMD EPYC), summing to 2.7 min.", "Its runs, timed or not, include those on the perfect crystal, and any on an element, but not those behind its hull of competing phases."]}}